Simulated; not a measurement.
{"formula": "K4P2O7", "space_group": "P6_3/mmc", "property": "spin–orbit splittings at the band edges", "method": {"name": "r²SCAN with spin–orbit coupling", "program": "dft", "known_error": "In our tests on 11 semiconductors with no atom heavier than tellurium, r²SCAN's split-off energies were typically 5% under the measured ones (in Carrier and Wei, arXiv:cond-mat/0403409), while its gaps are usually too narrow, and its spin splittings have had only one test against measurement (Sakano et al., arXiv:1205.3005)."}, "notes": ["The bands, and so the gap, were made self-consistent with spin–orbit coupling, with no atom moved.", "The crystal has an inversion, which with time reversal keeps every level twofold, so no band's spins are split.", "The remaining notes are on the crystal's structure and ground state.", "A real form can lie above another if it is made at high pressure or temperature. DFT can also misrank two forms, as r²SCAN puts rutile above anatase, and hcp Co above bcc.", "The gap in r²SCAN is typically 20 to 30% too narrow, by our tests."], "caution": "The crystal's structure or ground state is in some doubt; see the notes after the results.", "values": {"r²SCAN_gap_without_the_coupling_eV": 4.42, "r²SCAN_gap_with_the_coupling_eV": 4.42, "valence_top_at": "Γ", "conduction_bottom_at": "Γ", "valence_spin_splitting_meV": 0, "valence_spin_splitting_coefficient_α_eV_Å": 0, "conduction_spin_splitting_meV": 0, "conduction_spin_splitting_coefficient_α_eV_Å": 0}, "structure": {"cell": {"a": 5.917, "c": 14.882}, "sites": [["K", "2a", 0, 0, 0], ["K", "2b", 0, 0, 0.25], ["K", "4f", "1/3", "2/3", 0.5794], ["P", "4f", "1/3", "2/3", 0.1421], ["O", "2c", "1/3", "2/3", 0.25], ["O", "12k", 0.1909, 0.3818, 0.1136]], "relaxed_in": "r²SCAN", "starting_structure": "a measured one from the Crystallography Open Database"}, "ground_state": {"method": "r²SCAN", "program": "dft", "energy_above_hull_meV_per_atom": 23, "magnetic_order": "none"}, "notes_on_the_results": {"notes": ["Without the coupling, neither edge is a threefold level that lies clear of the other bands, so no split-off energy is given.", "The remaining notes are on the crystal's structure and ground state.", "The crystal lies 23 meV per atom above another structure of this formula, one built by analogy with a form of K₃LiP₂O₇, in space group C2."]}, "run_times": {"this_property": ["r²SCAN+SOC single point with band energies (26 atoms, 32 k-points, with a search for the band edges over many further k-points): 18 s on 16 vCPUs (AMD EPYC)."]}}